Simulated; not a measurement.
{"formula": "Mn2NiIr", "space_group": "I-4m2", "property": "magnetic ground state among collinear orders", "method": {"name": "r²SCAN", "program": "dft", "known_error": "On metals of V to Ni other than oxides and halides in our tests, it told rightly whether a magnet has a net moment or is an antiferromagnet in 82 of 96, made strong magnets' net moments 14% too large on average, and gave moments to 13 of 22 that have no magnetic order. Its competing phases and elements may have used any of our builds. Put on one zero, their energies agreed within 0.13 meV per atom in nine of ten, but about one magnetic run in fifty ended in another state."}, "notes": ["The moments are spins alone, and a site's is that within a sphere whose radius is about 0.4 of its atom's shortest bond.", "A label such as Mn1 counts that element's sites, in the structure's order.", "The values with spin–orbit coupling rest on a further run, with no atom moved and the spins started along c. All the others leave it out.", "Plain r²SCAN's moments in the antiferromagnetic metals that we tested were about right where the measured ones are large, but 1 to 2 μB too high where those are about 2 μB or less. Plain r²SCAN also gives moments, small or large, to many metals that have no magnetic order.", "r²SCAN's large moments on Mn made several metals' volumes over 5% too large in our tests."], "caution": "Some of these results are doubtful; see the notes after them.", "structure": {"cell": {"a": 3.684, "c": 7.639}, "sites": [["Mn", "2a", 0, 0, 0], ["Mn", "2c", 0, 0.5, 0.25], ["Ni", "2b", 0, 0, 0.5], ["Ir", "2d", 0, 0.5, 0.75]], "relaxed_in": "r²SCAN", "starting_structure": "a calculated one from the Alexandria database"}, "values": {"magnetic_order": "antiferromagnetic", "kind_of_order_is_decided_in_this_method": true, "net_moment_μB_per_formula_unit": 0.0, "site_moments_μB": {"Mn1": [3.54, -3.54], "Mn2": [3.61, -3.61], "Ni": [0.32, -0.32], "Ir": [0.17, -0.17]}, "with_spin_orbit": {"sizes_of_spin_moments_μB": {"Mn": 3.56, "Ni": 0.29, "Ir": 0.15}}, "without_it_on_the_same_k_points": {"sizes_of_spin_moments_μB": {"Mn": 3.58, "Ni": 0.31, "Ir": 0.17}}, "list_of_orders": [{"order": "the ground state's order (spins opposed in half of the Mn1–Mn2 pairs at 2.65 Å, none of the Mn1–Mn1 pairs at 3.68 Å and none of the Mn2–Mn2 pairs at 3.68 Å)", "energy_meV_per_magnetic_atom": -338}, {"order": "spins opposed in all of the Mn1–Mn2 pairs at 2.65 Å, none of the Mn1–Mn1 pairs at 3.68 Å and none of the Mn2–Mn2 pairs at 3.68 Å", "energy_meV_per_magnetic_atom": -328}, {"order": "spins opposed in half of the Mn1–Mn2 pairs at 2.65 Å, none of the Mn1–Mn1 pairs at 3.68 Å and all of the Mn2–Mn2 pairs at 3.68 Å", "energy_meV_per_magnetic_atom": -295}, {"order": "parallel spins", "energy_meV_per_magnetic_atom": 0}]}, "ground_state": {"method": "r²SCAN", "program": "dft", "energy_above_hull_meV_per_atom": 82}, "notes_on_the_results": {"notes": ["By their coarse meshes of k-points, the list's energies can be several meV off.", "Spins are opposed in half of the Mn1–Mn2 pairs at 2.65 Å and in none of the Mn1–Mn1 pairs at 3.68 Å. The spins form alternating (100) layers, 1.8 Å apart.", "This is the lowest state found from 17 collinear starts. The list's distances and energies, per Mn, are from rougher runs with fewer k-points, on one structure close to the final one. With the two compared states relaxed and with the full k-points, this state lies 327 meV per Mn below parallel spins. The list leaves out further states, from −210 up.", "By our own fit to the orders' energies, the Mn1–Mn2 pairs at 2.65 Å favour opposed spins, yet this order has half of them parallel. So a non-collinear order, which this search leaves out, may be lower.", "In its magnetic order, a distortion strains the crystal by up to 0.5% and shifts atoms by up to 0.05 Å, which is averaged out in the structure that is given."]}}